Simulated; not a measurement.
{"formula": "SrCu2Au4", "space_group": "I4/mmm", "property": "Bader charges", "method": {"name": "r²SCAN, with Bader's analysis of the density", "program": "our DFT code", "known_error": "In our tests on over 100 crystals, our DFT code's and VASP's mean charges of an element differed by 0.01 e in the median, and by about 0.3 e at most, in perchlorates, where our DFT code's match a calculation with all the electrons."}, "notes": ["A Bader charge is not an oxidation state: in a salt it's usually smaller, and in an alloy it also counts how the atoms share the space.", "Our own script averages the atoms' charges, and gives any maximum of the density on a bond between two like atoms of a non-metal or metalloid to those atoms.", "Electrons between the atoms, as in an electride, count as an atom's unless the density has a maximum there.", "The values leave out spin–orbit coupling."], "structure": {"cell": {"a": 7.031, "c": 5.223}, "sites": [["Sr", "2a", 0, 0, 0], ["Cu", "4d", 0, 0.5, 0.25], ["Au", "8h", 0.3013, 0.3013, 0]], "relaxed_in": "r²SCAN", "starting_structure": "a calculated one from the Alexandria database"}, "values": {"mean_charges_e": {"Sr": 1.44, "Cu": 0.27, "Au": -0.49}, "mean_basin_volumes_Å3": {"Sr": 16.2, "Cu": 13.2, "Au": 21.6}}, "ground_state": {"method": "r²SCAN", "program": "our DFT code", "energy_above_hull_meV_per_atom": 75, "magnetic_order": "none"}, "run_times": {"this_property": ["Our DFT code, r²SCAN single point with Bader charges (7 atoms, 720 k-points): 33 s on 4 vCPUs (Intel Xeon)."]}}